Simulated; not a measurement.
{"formula": "ZnS", "space_group": "P3m1", "property": "electronic permittivity and Born charges", "method": {"name": "HSE06 perturbation theory, with the ions held, on the structure from r²SCAN", "program": "dft", "known_error": "In our tests of HSE06 on 19 crystals without moments, the electronic permittivity was typically 2% from the measured one, and at worst 35% too low."}, "notes": ["Those differ slightly, which adds to the error of any difference between the runs, and can by itself fail a check.", "The indices and the reflectance, at normal incidence, hold well below the gap and above the vibrations, and the polarisability is by Clausius and Mossotti's relation. A single permittivity is a mean over directions, and the single index and the reflectance follow from the mean electronic permittivity. The principal indices are listed lowest first, and the birefringence is their spread.", "Tensors have x along a and y in the plane of a and b, and a Born tensor is that of the atom at its site's listed position, with a row for each direction of the field. An element's sites are numbered in the structure's order.", "The structure's stability wasn't tested in HSE06.", "The remaining notes are on the crystal's structure and ground state.", "The gap in r²SCAN is typically 20 to 30% too narrow, by our tests."], "caution": "Some of these results are doubtful; see the notes after them.", "structure": {"cell": {"a": 3.81, "c": 31.133}, "sites": [["Zn", "1a", 0, 0, 0], ["Zn", "1a", 0, 0, 0.2002], ["Zn", "1a", 0, 0, 0.4004], ["Zn", "1a", 0, 0, 0.7002], ["Zn", "1b", "1/3", "2/3", 0.1001], ["Zn", "1b", "1/3", "2/3", 0.5003], ["Zn", "1b", "1/3", "2/3", 0.8001], ["Zn", "1c", "2/3", "1/3", 0.3003], ["Zn", "1c", "2/3", "1/3", 0.6002], ["Zn", "1c", "2/3", "1/3", 0.9001], ["S", "1a", 0, 0, 0.0749], ["S", "1a", 0, 0, 0.2751], ["S", "1a", 0, 0, 0.4753], ["S", "1a", 0, 0, 0.7751], ["S", "1b", "1/3", "2/3", 0.1752], ["S", "1b", "1/3", "2/3", 0.5752], ["S", "1b", "1/3", "2/3", 0.8751], ["S", "1c", "2/3", "1/3", 0.3753], ["S", "1c", "2/3", "1/3", 0.6752], ["S", "1c", "2/3", "1/3", 0.975]], "relaxed_in": "r²SCAN", "starting_structure": "a calculated one from the Materials Project"}, "values": {"electronic_permittivity": 5.13, "refractive_index": 2.27, "principal_refractive_indices": [2.264, 2.264, 2.269], "birefringence": 0.005, "reflectance_below_the_gap": 0.15, "electronic_polarisability_Å3_per_formula_unit": 5.42, "electronic_permittivity_tensor": [[5.13, 0, 0], [0, 5.13, 0], [0, 0, 5.15]], "born_charges_e": [{"site": "Zn1", "mean": 2.01, "tensor": [[2.0, 0, 0], [0, 2.0, 0], [0, 0, 2.01]]}, {"site": "Zn2", "mean": 1.99, "tensor": [[1.97, 0, 0], [0, 1.97, 0], [0, 0, 2.04]]}, {"site": "Zn3", "mean": 1.99, "tensor": [[1.97, 0, 0], [0, 1.97, 0], [0, 0, 2.04]]}, {"site": "Zn4", "mean": 2.0}, {"site": "Zn5", "mean": 1.99, "tensor": [[1.99, 0, 0], [0, 1.99, 0], [0, 0, 2.0]]}, {"site": "Zn6", "mean": 2.0, "tensor": [[2.0, 0, 0], [0, 2.0, 0], [0, 0, 2.01]]}, {"site": "Zn7", "mean": 2.0}, {"site": "Zn8", "mean": 1.99, "tensor": [[1.99, 0, 0], [0, 1.99, 0], [0, 0, 2.0]]}, {"site": "Zn9", "mean": 2.0}, {"site": "Zn10", "mean": 2.0}, {"site": "S1", "mean": -2.0, "tensor": [[-1.98, 0, 0], [0, -1.98, 0], [0, 0, -2.02]]}, {"site": "S2", "mean": -1.99, "tensor": [[-1.98, 0, 0], [0, -1.98, 0], [0, 0, -2.02]]}, {"site": "S3", "mean": -2.0}, {"site": "S4", "mean": -2.0}, {"site": "S5", "mean": -2.0, "tensor": [[-1.98, 0, 0], [0, -1.98, 0], [0, 0, -2.02]]}, {"site": "S6", "mean": -2.0}, {"site": "S7", "mean": -2.0}, {"site": "S8", "mean": -2.0, "tensor": [[-1.98, 0, 0], [0, -1.98, 0], [0, 0, -2.02]]}, {"site": "S9", "mean": -2.0}, {"site": "S10", "mean": -2.0}]}, "measured": ["Measured on ZnS (phase not stated): electronic permittivity 5.13 (single crystal, square of refractive index extrapolated to long wavelength, prism refraction).", "Measured on ZnS (phase not stated): electronic permittivity 5.2.", "Measured on ZnS (phase not stated): refractive index 2.35 (nominal, over 0.4-20 um).", "Measured on ZnS (zincblende, F-43m): refractive index 2.25 (at 10600 nm).", "Measured on ZnS (F-43m): refractive index 2.364 (at 600 nm, minimum deviation in a prism).", "Measured on ZnS (wurtzite, P63mc): size of the birefringence 0.004 (single crystal, at 1400 nm).", "Measured on ZnS (wurtzite, P63mc): size of the birefringence 0.02."], "ground_state": {"method": "r²SCAN", "program": "dft", "energy_above_hull_meV_per_atom": 0, "magnetic_order": "none"}, "notes_on_the_results": {"notes": ["The field's k-mesh was a little too coarse. So HSE06's response is corrected by two thirds of the change that r²SCAN shows from that mesh to a converged one, since HSE06's electronic permittivity changed by about that share in our tests. Uncorrected, the mean electronic permittivity is 5.07."]}, "run_times": {"this_property": ["HSE06 single point (20 atoms, 25 k-points): 35 s on 16 vCPUs (AMD EPYC).", "HSE06 DFPT permittivity and Born charges with their ground state (20 atoms, 25 k-points): 7.7 min on 32 vCPUs (AMD EPYC).", "r²SCAN DFPT permittivity and Born charges with their ground state (20 atoms, 25 k-points): 56 s on 16 vCPUs (AMD EPYC).", "r²SCAN DFPT permittivity and Born charges with their ground state (20 atoms, 49 k-points, further k-points of its own for the field's response): 53 s on 16 vCPUs (AMD EPYC).", "Together these used 4.7 vCPU-hours."]}}